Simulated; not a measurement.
{"formula": "Zn4TeSe3", "space_group": "R3m", "property": "lattice thermal conductivity", "of": {"temperature_K": 300}, "method": {"name": "the phonons' Boltzmann equation with three-phonon, four-phonon and isotope scattering, and wave-like tunnelling between branches, on forces from r²SCAN+rVV10", "program": "The DFT code, phono3py 4.13 and FourPhonon 1.3, with our own scripts for the force constants", "known_error": "In our test of r²SCAN near 300 K on 44 crystals that are bonded in three dimensions, it lay typically 13% above single crystals' measured values and 50% above polycrystals', and one in ten was off by a factor of 2."}, "notes": ["Te and Se are ordered here on sites with like surroundings, over which a real sample may mix them at random. The conductivity is the ordered model's. Scattering by disorder is left out, so the disordered alloy's may be several times lower, above all where it mixes unlike masses.", "The conductivity is a mean over directions, for the perfect lattice as it is at 0 K, whether or not that survives to this temperature.", "The force constants were fitted to the forces in 170 randomly displaced supercells, with Born charges found by perturbation theory with r²SCAN.", "The strongest bonds set the cubic forces' share, which says little of a loosely held atom.", "The carriers' medians are weighted by the heat that each mode carries, and that of the free path needn't be the product of the other two. These medians follow whichever modes still carry the heat, so more scattering can raise them.", "Branches are counted from the lowest at each wavevector.", "The phonons' mesh has 1,521 wavevectors, and a listed mode's share of the heat is that of all its equivalent wavevectors together. The modes nearest Γ also stand for the longer waves that the mesh misses, so their shares, and those of the lowest frequencies, depend on the mesh. The four-phonon rates are sampled at random, so the lifetime and share of a mode that is scattered mostly that way can be far off.", "Tunnelling between branches is in the conductivity, and is left out of the shares of the heat and of the medians. Tunnelling isn't calculated again for any figure in grains, with one isotope or without four-phonon scattering.", "The grains' walls are taken to scatter every phonon.", "Wavevectors q are in the reciprocal axes of the conventional cell.", "The values leave out spin–orbit coupling.", "The remaining notes are on the crystal's structure and ground state.", "Without spin–orbit coupling, a narrow gap in r²SCAN+rVV10 of a compound of Sb, Te, Hg or Tl can be too wide as well as too narrow.", "With spin–orbit coupling a gap in r²SCAN+rVV10 is usually too narrow, so it needn't be nearer the real one than the gap without."], "values": {"conductivity_W_per_m_K": 12, "conductivity_by_axis_W_per_m_K": {"a": 13, "b": 13, "c": 10}, "isotopically_pure_conductivity_W_per_m_K": 13, "conductivity_in_100_nm_grains_W_per_m_K": 5.8, "lattice_thermal_diffusivity_mm2_per_s": 7.2, "isochoric_heat_capacity_MJ_per_m3_K": 1.66, "heat_carriers": {"median_free_path_nm": 130, "median_speed_km_per_s": 2.1, "median_lifetime_ps": 54, "percent_of_heat_capacity_that_carries_half_the_heat": 1.4}, "frequency_below_which_heat_is_carried_cm-1": {"50%": 40, "90%": 91}, "percent_of_heat_by_frequency_cm-1": {"0 to 20": 16, "20 to 40": 34, "40 to 60": 22, "60 to 80": 13, "80 to 100": 8, "100 to 120": 3, "over 120": 4}, "percent_of_heat_by_branch": {"1": 25, "2": 21, "3": 15, "4": 6, "5": 5, "6": 3, "7 to 24": 25}, "modes_that_carry_the_most_heat": [{"branch": 3, "at": "q = (0, 1/13, 1/3)", "equivalent_wavevectors": 6, "frequency_cm-1": 32, "speed_km_per_s": 4.1, "lifetime_ps": 150, "percent_of_heat": 3.6}, {"branch": 3, "at": "q = (1/13, 0, 0)", "equivalent_wavevectors": 6, "frequency_cm-1": 33, "speed_km_per_s": 4.5, "lifetime_ps": 84, "percent_of_heat": 2.7}, {"branch": 1, "at": "q = (1/13, 0, 0)", "equivalent_wavevectors": 6, "frequency_cm-1": 15, "speed_km_per_s": 2.2, "lifetime_ps": 280, "percent_of_heat": 2.1}, {"branch": 2, "at": "q = (1/13, 0, 0)", "equivalent_wavevectors": 6, "frequency_cm-1": 17, "speed_km_per_s": 2.3, "lifetime_ps": 230, "percent_of_heat": 2.0}, {"branch": 4, "at": "q = (0, 1/13, 2/3)", "equivalent_wavevectors": 6, "frequency_cm-1": 37, "speed_km_per_s": 3.9, "lifetime_ps": 120, "percent_of_heat": 1.9}, {"branch": 1, "at": "q = (0, 1/13, 1/3)", "equivalent_wavevectors": 6, "frequency_cm-1": 18, "speed_km_per_s": 2.4, "lifetime_ps": 220, "percent_of_heat": 1.8}, {"branch": 1, "at": "q = (1/13, 0, 1/3)", "equivalent_wavevectors": 6, "frequency_cm-1": 16, "speed_km_per_s": 2.1, "lifetime_ps": 280, "percent_of_heat": 1.7}, {"branch": 2, "at": "q = (1/13, 0, 1/3)", "equivalent_wavevectors": 6, "frequency_cm-1": 16, "speed_km_per_s": 2.1, "lifetime_ps": 260, "percent_of_heat": 1.6}], "heat_capacity_weighted_anharmonic_linewidth_percent_of_frequency": 1.0, "cubic_forces_at_classical_thermal_displacements_percent_of_harmonic": 22, "four_phonon_percent_of_heat_carrying_phonons_scattering": 18, "tunnelling_percent_of_conductivity": 2}, "structure": {"cell": {"a": 4.07, "c": 39.843}, "sites": [["Zn", "3a", 0, 0, 0], ["Zn", "3a", 0, 0, 0.2418], ["Zn", "3a", 0, 0, 0.4943], ["Zn", "3a", 0, 0, 0.7469], ["Te", "3a", 0, 0, 0.3077], ["Se", "3a", 0, 0, 0.061], ["Se", "3a", 0, 0, 0.5557], ["Se", "3a", 0, 0, 0.8083]], "relaxed_in": "r²SCAN+rVV10", "starting_structure": "a calculated one from the Alexandria database"}, "ground_state": {"method": "r²SCAN+rVV10", "program": "dft", "energy_above_hull_meV_per_atom": 23, "magnetic_order": "none"}, "notes_on_the_results": {"notes": ["The conductivity would be 24% higher without four-phonon scattering, and 2% lower in the relaxation-time approximation.", "Our own correction for the longest sound waves, which phono3py's mesh samples poorly, gives 8% of the conductivity.", "A separate calculation of its harmonic spectrum, by frozen waves, found no imaginary mode at its own wavevectors."]}, "run_times": {"this_property": ["Drawing of randomly displaced supercells: 1 s on 4 vCPUs (AMD EPYC).", "r²SCAN+rVV10 single point, 174 runs: from 7 s (24 atoms, 16 k-points) to 28 s (40 atoms, 24 k-points) on 16 vCPUs (AMD EPYC), summing to 36 min.", "r²SCAN DFPT permittivity and Born charges with their ground state (8 atoms, 128 k-points, 432-point k-mesh for the density and further k-points of its own for the field's response): 2.4 min on 4 vCPUs (AMD EPYC).", "phono3py and FourPhonon, phonon Boltzmann transport with three-phonon scattering and randomly sampled four-phonon processes, after a fit of force constants to given forces (8 atoms, 1,521 three-phonon q-points): 2.8 min on 16 vCPUs (Intel Xeon).", "Together these used 10 vCPU-hours."]}}